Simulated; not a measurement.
{"formula": "C19H16N2O4", "space_group": "P1", "property": "band gap under pressure", "method": {"name": "r²SCAN+rVV10, from cells of slightly less and more volume with the shape and atoms relaxed, at 0 K", "program": "dft", "known_error": "In our tests of r²SCAN on nine mostly stiff crystals without moments, the gap's dE/d ln V was on average 1.0 eV from the measured one and its dE/dP 7 meV per GPa, though a soft crystal's error per GPa can be many times that."}, "notes": ["Its molecules, chains or layers are only weakly bound to one another, so the modulus, and any slope per GPa, is rough."], "caution": "Some of these results are doubtful; see the notes after them.", "structure": {"cell": {"a": 3.7, "b": 10.17, "c": 10.824, "alpha": 65.52, "beta": 85.98, "gamma": 89.56}, "sites": [["C", "1a", 0, 0, 0], ["C", "1a", 0.0036, 0.3244, 0.6657], ["C", "1a", 0.0542, 0.2379, 0.7993], ["C", "1a", 0.1753, 0.9342, 0.4216], ["C", "1a", 0.2201, 0.842, 0.5553], ["C", "1a", 0.3044, 0.5649, 0.0788], ["C", "1a", 0.3289, 0.6192, 0.8356], ["C", "1a", 0.3671, 0.4739, 0.2113], ["C", "1a", 0.3765, 0.7071, 0.5844], ["C", "1a", 0.3977, 0.5214, 0.974], ["C", "1a", 0.4223, 0.7731, 0.3427], ["C", "1a", 0.4388, 0.6033, 0.7215], ["C", "1a", 0.48, 0.6745, 0.4733], ["C", "1a", 0.5521, 0.3853, 0.0112], ["C", "1a", 0.6021, 0.3012, 0.1467], ["C", "1a", 0.7446, 0.1199, 0.6392], ["C", "1a", 0.7934, 0.0333, 0.7754], ["C", "1a", 0.8444, 0.2657, 0.5851], ["C", "1a", 0.9486, 0.0916, 0.858], ["H", "1a", 0.0575, 0.0397, 0.3964], ["H", "1a", 0.0881, 0.4371, 0.6192], ["H", "1a", 0.1341, 0.8753, 0.6356], ["H", "1a", 0.1793, 0.2814, 0.8622], ["H", "1a", 0.1907, -0.007, 0.1685], ["H", "1a", 0.1847, 0.6691, 0.0574], ["H", "1a", 0.1803, 0.7145, 0.8274], ["H", "1a", 0.2959, 0.505, 0.2941], ["H", "1a", 0.5024, 0.7519, 0.2544], ["H", "1a", 0.5891, 0.5087, 0.728], ["H", "1a", 0.6046, 0.5727, 0.4881], ["H", "1a", 0.6333, 0.3433, 0.9367], ["H", "1a", 0.6145, 0.0741, 0.5787], ["H", "1a", 0.6856, 0.3156, 0.3996], ["H", "1a", 0.721, 0.1956, 0.1761], ["H", "1a", 0.7431, 0.854, 0.9247], ["O", "1a", 0.1501, 0.064, 0.0674], ["O", "1a", 0.6878, 0.8935, 0.8267], ["O", "1a", 0.7947, 0.3581, 0.4574], ["O", "1a", 0.9077, 0.8694, 0.0533], ["N", "1a", 0.2724, 0.9011, 0.3165], ["N", "1a", 0.5123, 0.3433, 0.2466]], "relaxed_in": "r²SCAN+rVV10", "starting_structure": "a measured one from the Crystallography Open Database"}, "values": {"gap_slope_with_pressure_meV_per_GPa": -110, "gap_slope_with_log_volume_eV": 1.45, "least_direct_gap_slope_with_log_volume_eV": 0.21, "hydrostatic_bulk_modulus_GPa": 13.3}, "ground_state": {"method": "r²SCAN+rVV10", "program": "dft", "energy_above_hull_meV_per_atom": 199, "band_gap_eV": 1.96, "magnetic_order": "none"}, "notes_on_the_results": {"notes": ["With 2% less and more volume (steps of 0.02 in ln V), and the shape and atoms relaxed, the pressure changes by +0.29 and −0.24 GPa, which is a bulk modulus of 13.3 GPa. Each 1% of volume changes a by 0.56%, b by 0.39% and c by −0.03%, and the angles too.", "The r²SCAN+rVV10 gap changes by −30 meV when squeezed and by +28 meV when stretched, so dE/d ln V is 1.45 eV and dE/dP is −109.7 meV per GPa.", "The least direct gap changes by −6 meV when squeezed and by +3 meV when stretched, so its dE/d ln V is 0.21 eV and its dE/dP is −15.5 meV per GPa. The two sides differ, so that slope is rough.", "A slope of under 1 eV in the volume is within the method's error, so even its sign is unsure.", "The remaining notes are on the crystal's structure and ground state.", "In our tests on crystals of molecules, so narrow a gap in r²SCAN+rVV10 was typically 25 to 40% narrower than HSE06's, which may itself be too narrow."]}, "run_times": {"this_property": ["r²SCAN+rVV10 relaxation in a fixed cell, 11 runs (41 atoms, 120 k-points): from 20 s (1 step) to 1.8 min (10 steps) on 16 vCPUs (AMD EPYC), summing to 10 min.", "r²SCAN+rVV10 single point with band energies, 3 runs (41 atoms, bands at 63 k-points): from 10 s to 19 s (both of those: 24 k-points) on 16 vCPUs, summing to 46 s.", "Together these used 3.0 vCPU-hours."]}}